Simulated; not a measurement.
{"formula": "Sr2MgZn4Sn3", "space_group": "P-4m2", "property": "plasma frequency and Fermi velocity", "method": {"name": "r²SCAN", "program": "The DFT code and BoltzTraP2 26.3.1", "known_error": "In our tests on 28 metals, its plasma frequencies missed the measured ones by 13% in the median and were mostly too high, most of all in the magnets Fe and FeSn, at 1.7 and 2.6 times the measured."}, "notes": ["BoltzTraP2 interpolated the bands from 576 irreducible k-points. The sums over the Fermi surface are at 300 K, without spin–orbit coupling. The plasma frequency is Drude's, unscreened. All electrons are taken to have one mean free path λ, which isn't calculated. Correlations that make electrons heavier are left out."], "values": {"plasma_frequency_eV": 3.67, "rms_fermi_velocity_1e5_m_per_s": 6.86, "resistivity_times_mean_free_path_1e-16_ohm_m2": 27.1, "lowest_plasma_frequency_eV": 1.68, "highest_plasma_frequency_eV": 4.34, "resistivity_times_mean_free_path_along_best_axis_1e-16_ohm_m2": 19.9, "resistivity_times_mean_free_path_along_worst_axis_1e-16_ohm_m2": 98.5}, "structure": {"cell": {"a": 4.515, "c": 11.637}, "sites": [["Sr", "2g", 0, 0.5, 0.2596], ["Mg", "1a", 0, 0, 0], ["Zn", "1c", 0.5, 0.5, 0.5], ["Zn", "1d", 0, 0, 0.5], ["Zn", "2g", 0, 0.5, 0.8605], ["Sn", "1b", 0.5, 0.5, 0], ["Sn", "2g", 0, 0.5, 0.6331]], "relaxed_in": "r²SCAN", "starting_structure": "a calculated one from the Alexandria database"}, "ground_state": {"method": "r²SCAN", "program": "dft", "energy_above_hull_meV_per_atom": 42, "magnetic_order": "none"}, "notes_on_the_results": {"notes": ["The plasma frequency is 4.34 eV in the ab plane and 1.68 along c, with a root mean square of 3.67. On their own k-mesh, these sums have 0.26 states per eV and atom at the Fermi level.", "The resistivity times λ is 19.9 × 10⁻¹⁶ Ω m² in the ab plane and 98.5 along c, with a harmonic mean of 27.1."]}, "run_times": {"this_property": ["r²SCAN single point with band energies (10 atoms, 196 k-points, bands at 42 k-points): 27 s on 4 vCPUs (AMD EPYC).", "r²SCAN single point with band energies, 6 runs (10 atoms, 196 k-points): from 14 s (bands at 234 k-points) to 36 s (bands at 320 k-points) on 16 vCPUs (AMD EPYC), summing to 2.6 min.", "BoltzTraP2, band interpolation and Boltzmann transport, 4 runs (10 atoms): from 6 s (4 bands, 42 irreducible k-points) to 10 s (5 bands, 234 irreducible k-points) on 4 vCPUs (AMD EPYC), summing to 30 s.", "Together these used 45 vCPU-minutes."]}}